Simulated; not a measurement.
{"formula": "Sc2FeIn8", "space_group": "P4/mmm", "property": "Bader charges", "method": {"name": "r²SCAN, with Bader's analysis of the density", "program": "our DFT code", "known_error": "In our tests on over 100 crystals, our DFT code's and VASP's mean charges of an element differed by 0.01 e in the median, and by about 0.3 e at most, in perchlorates, where our DFT code's match a calculation with all the electrons."}, "notes": ["Sites are numbered by element in the order of the structure's list, and are given only where an element's atoms differ by 0.05 e or more.", "A Bader charge is not an oxidation state: in a salt it's usually smaller, and in an alloy it also counts how the atoms share the space.", "Our own script averages the atoms' charges, and gives any maximum of the density on a bond between two like atoms of a non-metal or metalloid to those atoms.", "Electrons between the atoms, as in an electride, count as an atom's unless the density has a maximum there.", "The remaining notes are on the crystal's structure and ground state.", "r²SCAN puts the magnetic metals Cr, Fe and Co too low in energy beside many of their compounds, so one that has been made can seem unstable, most of all where that element is among its competing phases.", "r²SCAN can give a metal moments that are too large, or that the real one lacks, and can choose the wrong order."], "structure": {"cell": {"a": 4.511, "c": 11.911}, "sites": [["Sc", "2g", 0, 0, 0.3125], ["Fe", "1a", 0, 0, 0], ["In", "2e", 0, 0.5, 0.5], ["In", "2h", 0.5, 0.5, 0.3108], ["In", "4i", 0, 0.5, 0.1257]], "relaxed_in": "r²SCAN", "starting_structure": "a guess, made by putting other elements into a known structure and scaling its cell"}, "values": {"mean_charges_e": {"Sc": 1.38, "Fe": -0.11, "In": -0.33}, "charges_of_unlike_sites_e": {"In1": -0.46, "In2": -0.47, "In3": -0.2}, "mean_basin_volumes_Å3": {"Sc": 13.2, "Fe": 15.1, "In": 25.1}}, "ground_state": {"method": "r²SCAN", "program": "our DFT code", "energy_above_hull_meV_per_atom": 33, "magnetic_order": "antiferromagnetic"}, "run_times": {"this_property": ["Our DFT code, r²SCAN single point with Bader charges (22 atoms, 243 k-points, spin-polarised): 49 s on 16 vCPUs (AMD EPYC)."]}}